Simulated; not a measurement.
{"formula": "Cs2AgBr7", "space_group": "I4/mmm", "property": "relaxed structure and formation energy", "method": {"name": "r²SCAN+rVV10", "program": "dft"}, "notes": ["A learned potential took the relaxation's first steps, and DFT finished it. No distortion of lower symmetry was looked for, except any that an order of spins or orbitals brings, so the crystal may be unstable against one.", "The hull is built from a list of measured and predicted phases of these elements, in the same method. Most of those were relaxed by a learned potential and then loosely by DFT, which in a few left the potential's cell as it was.", "In our tests the cohesive energies of 22 transition metals missed by 0.4 eV per atom on average, and a compound carries its elements' errors in proportion.", "A label such as Br1 counts that element's sites, in the structure's order.", "The formation energy is relative to bcc Cs, fcc Ag and solid Br₂.", "Our list of phases has no other structure of this formula, so none was compared.", "r²SCAN+rVV10 puts Cu's and Ag's filled d levels too high, so such a compound's gap is typically 1 to 2 eV too narrow, and can close."], "caution": "Some of these results are doubtful; see the notes after them.", "values": {"formation_energy_eV_per_atom": -0.938, "energy_above_hull_meV_per_atom": 60, "cohesive_energy_eV_per_atom": 2.45, "band_gap_eV": 0.23, "gap_is_direct": false, "least_direct_gap_eV": 0.26, "density_g_per_cm3": 4.51, "volume_Å3_per_atom": 34.37, "magnetic_order": "none", "dimensions_of_bonding": 3, "is_polar": false, "nearest_neighbours_Å": {"Ag–Br": 2.52, "Br–Br": 2.64, "Cs–Br": 3.85}, "neighbours": {"Cs": "12 Br (4 at 3.85 and 8 at 3.99 Å) [CsBr₁₂ cuboctahedron]", "Ag": "6 Br (2 at 2.52 and 4 at 2.77 Å) [AgBr₆ octahedron]", "Br1": "4 Br at 2.64 Å", "Br2": "1 Ag at 2.52 Å and 4 Cs at 3.85 Å", "Br3": "1 Br at 2.64 Å, 1 Ag at 2.77 Å (Br–Br–Ag 180°) and 4 Cs at 3.99 Å"}, "lowest_mixture_of_other_formulas": [{"formula": "CsBr4", "space_group": "P2_1/c", "share_of_atoms": 0.5, "formation_energy_eV_per_atom": -0.894, "structure_is_by_analogy": true}, {"formula": "CsAgBr3", "space_group": "Pm-3m", "share_of_atoms": 0.5, "formation_energy_eV_per_atom": -1.103, "structure_is_from": "the Materials Project"}], "energy_above_that_mixture_meV_per_atom": 60}, "structure": {"cell": {"a": 7.649, "c": 11.749}, "sites": [["Cs", "4d", 0, 0.5, 0.25], ["Ag", "2a", 0, 0, 0], ["Br", "2b", 0, 0, 0.5], ["Br", "4e", 0, 0, 0.2143], ["Br", "8h", 0.2556, 0.2556, 0]], "relaxed_in": "r²SCAN+rVV10", "before_relaxation": {"source": "a calculated one from the Alexandria database", "space_group": "I4/mmm", "cell": {"a": 7.84, "c": 12.252}, "sites": [["Cs", "4d", 0, 0.5, 0.25], ["Ag", "2a", 0, 0, 0], ["Br", "2b", 0, 0, 0.5], ["Br", "4e", 0, 0, 0.2073], ["Br", "8h", 0.2591, 0.2591, 0]]}}, "notes_on_the_results": {"notes": ["With a gap as narrow as this crystal's, r²SCAN+rVV10 can put the wrong valley lowest, as it does in Ge.", "The relaxed crystal is itself among the listed phases, one from Alexandria.", "No moments survive from a start with parallel spins.", "The band gap is indirect, from a point near k = (0, 0, 0.48) to Γ. At their nearest, the two edges' k-points lie 0.25 Å⁻¹ apart. The least direct gap lies at a point near k = (0, 0, 0.46). Here k is in the reciprocal axes of the conventional cell."], "on_the_method": {"known_error": "On compounds with a large volume per atom in our tests, it missed measured formation enthalpies by 0.06 eV per atom and volumes by 1.7% on average. Its competing phases and elements may have used any of our builds. Put on one zero, their energies agreed within 0.13 meV per atom in nine of ten, but about one magnetic run in fifty ended in another state."}}, "run_times": {"relaxation_and_ground_state": ["The learned potential PET-MAD, first guess at the structure, which DFT may not use (10 atoms): 15 s on 4 vCPUs (Intel Xeon).", "r²SCAN+rVV10 single point, 5 runs (10 atoms): from 4 s (75 k-points, light settings) to 16 s (128 k-points) on 4 vCPUs, summing to 54 s.", "r²SCAN+rVV10 relaxation (10 atoms, 75 k-points, 7 steps): 9 s on 16 vCPUs (Intel Xeon).", "r²SCAN+rVV10 single point with band energies (10 atoms, 75 k-points, bands at 60 k-points): 9 s on 16 vCPUs (Intel Xeon).", "r²SCAN+rVV10 single point with band energies, 2 runs (10 atoms, 75 k-points): 7 s (bands at 13 k-points) and 30 s (bands at 29 k-points) on 4 vCPUs.", "Together these used 12 vCPU-minutes."]}}